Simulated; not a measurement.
{"material": "amorphous SiO₂/largely crystalline HfO₂ with an oxide layer of 75% B and 25% Sn", "family": "dipole layers between amorphous silica and largely crystalline hafnia", "design": {"dopant": "Sn", "codopant": "B", "share": 75}, "added_cations_1e14_per_cm2": {"B": 5.44, "Sn": 1.81}, "method": "Learned potentials made this structure. NEP89 quenched the two films, and PET-MAD relaxed them, and then, with every mass set to 25 u, melted the middle of the stack at 5000 K, held it at 3200 K for 4.5 ps, cooled it to 1400 K in 9 ps and then to 100 K, and relaxed it. r²SCAN at 500 eV (PAW, Γ point, dipole correction) then relaxed it for up to 12 steps, towards 0.12 eV/Å. Atoms tagged 0 stayed where the potentials put them, and those tagged 2 moved as one body. The undoped stacks' and crystalline oxides' values were calculated beforehand in the DFT code, with the same PAW files. A threshold shift is the vacuum step of a blank, which is the same stack with a layer of HfO₂, less this stack's.", "check_against_measurements": "This method missed its check: for six elements, differences between mean shifts were 0.32 V off, where 0.25 was allowed and predicting no change gives 0.44. That supports a large change's direction, and not its size. The other quantities are unchecked. No measured shift was compared for B. No measured shift was compared for Sn.", "limits": "There is no silicon channel, gate metal or fixed charge, and the layer was put at the interface by hand. The potentials have no explicit long-range electrostatics. PET-MAD's energies favour large dipoles more than r²SCAN's do, so it probably exaggerates differences between layers. The slab's free faces can set its gap. The melt's height is fixed by an assumed volume for each oxide, which the added thickness mostly repeats.", "note": "This is one small glass. Its step scatters from glass to glass by 0.6 to 1.2 V, depending on the layer, so only the mean of many is a prediction. A state's shares are as the DFT code divides it among the atoms, and another division would give other shares.", "zero_of_the_shifts": "The blank only adds HfO₂ to HfO₂, which should shift nothing, yet its vacuum step lies 0.26 ± 0.05 V from that of the stack with no layer, for an unknown cause. So the zero of these shifts is unsure by about that much, and those from the blank were mostly more negative than the measured ones. This layer's mean shift is negative from the blank and positive from the stack with no layer, so the calculation doesn't show which way it moves a threshold.", "threshold_shift_of_all_cells_V": {"mean": -0.013, "standard_error": 0.08, "cells": 111, "mean_from_the_stack_with_no_layer": 0.24}, "r2SCAN": {"vacuum_step_hafnia_less_silica_eV": -2.109, "slab_gap_eV": 3.846, "highest_filled_state_shares": {"O": 0.95, "Si": 0.02, "Hf": 0.0, "B": 0.01, "Sn": 0.01}, "lowest_empty_state_shares": {"O": 0.53, "Si": 0.01, "Hf": 0.13, "B": 0.03, "Sn": 0.3}, "threshold_shift_V": 0.106, "largest_force_left_eV_per_angstrom": 0.88, "dopants": {"B": {"effective_coordination_number": 2.96, "oxygen_bond_angstrom": 1.373, "share_of_its_oxygens_on_Si": 0.53, "share_of_its_oxygens_on_Hf": 0.29}, "Sn": {"effective_coordination_number": 5.14, "oxygen_bond_angstrom": 2.031, "share_of_its_oxygens_on_Si": 0.45, "share_of_its_oxygens_on_Hf": 0.55}}, "Si_O_Si_bridges": 40, "oxygens_on_one_Si": 16, "O_O_bonds": 0}, "structure_from_the_learned_potentials": {"cell_angstrom": [10.5, 10.5, 29.0], "elements": "O O Si O Si Si Si O O O O Si O O O O O O O Si O Si O Si O Si Si O O Si O Si O O O O O Si O O Si O Si Si O O Si O O O O Si Si O O O Si O Si O O O O O O O O Si O Si Si O Hf O O Hf O Hf O O Hf O Hf O O O O O Hf Hf O O Hf O O O O Hf O O Hf O O O O O O O Hf Hf O O O O Hf O Hf O Hf Hf O O Hf Hf Hf O O Hf O O Hf O Hf O O O O Hf O Hf O O O O B B O O B O Sn B O Sn O B O O O O O O B O O", "tags": "011100011011011010010101011011011011110001000101111110110001100010011101221111111222212112211211212112111122122121222221122211212222211122112121111111111111111111111", "positions_angstrom": [[1.367, 3.552, 9.132], [0.611, 5.086, 10.896], [6.761, 5.058, 9.713], [4.32, 5.095, 12.382], [2.68, 0.043, 7.337], [1.785, 3.06, 7.636], [7.221, 2.867, 6.021], [3.258, 0.293, 11.823], [8.308, 1.289, 10.683], [1.906, 1.447, 7.569], [7.516, 9.572, 11.765], [3.012, 9.206, 11.995], [5.672, 4.278, 8.724], [0.234, 8.861, 14.959], [4.887, 6.282, 16.542], [3.459, 10.0, 8.683], [8.814, 2.12, 15.633], [0.466, 3.497, 6.711], [2.461, 7.602, 8.663], [2.99, 0.952, 16.49], [6.526, 1.433, 5.62], [9.228, 8.306, 15.04], [8.234, 2.994, 7.373], [7.19, 0.102, 10.542], [9.153, 5.465, 6.643], [5.537, 6.172, 12.201], [8.474, 1.899, 14.032], [6.089, 9.77, 6.854], [5.738, 0.764, 10.909], [4.768, 0.796, 12.238], [8.081, 5.749, 8.962], [0.151, 8.891, 10.971], [0.215, 2.32, 10.85], [5.876, 3.805, 6.234], [1.72, 4.316, 16.318], [9.921, 7.455, 11.228], [5.94, 6.172, 10.604], [1.19, 3.594, 10.701], [10.291, 7.312, 7.956], [7.688, 7.738, 7.432], [4.943, 3.433, 7.545], [9.774, 1.812, 13.081], [8.811, 6.591, 7.764], [9.366, 3.856, 6.491], [3.839, 0.305, 6.19], [3.817, 8.43, 10.817], [5.399, 0.698, 6.586], [2.5, 3.382, 11.609], [9.197, 5.145, 12.522], [6.753, 5.528, 13.059], [1.493, 8.714, 11.834], [10.412, 6.052, 11.975], [7.76, 4.425, 12.446], [5.242, 8.067, 8.644], [7.372, 4.083, 10.89], [3.133, 9.193, 18.38], [3.756, 8.474, 9.215], [8.5, 3.417, 5.102], [6.584, 8.789, 8.021], [4.565, 2.336, 12.798], [0.996, 6.322, 13.135], [1.533, 9.385, 7.041], [3.312, 3.668, 7.334], [7.314, 9.8, 9.07], [5.266, 10.068, 13.212], [0.505, 9.265, 9.434], [5.182, 1.82, 7.776], [9.708, 1.308, 11.528], [7.618, 3.132, 13.416], [3.585, 3.688, 12.772], [1.046, 8.33, 8.22], [10.068, 10.236, 11.606], [8.367, 9.448, 22.364], [4.869, 0.384, 23.891], [2.828, 4.058, 14.171], [1.273, 10.316, 18.494], [1.319, 1.341, 19.98], [4.941, 5.138, 18.624], [10.145, 5.996, 18.202], [4.909, 3.902, 20.293], [10.049, 2.416, 19.668], [10.114, 5.316, 22.082], [1.362, 4.197, 22.368], [3.117, 0.06, 22.079], [3.115, 5.308, 22.073], [1.375, 9.075, 20.266], [10.117, 0.066, 22.071], [6.543, 3.878, 18.307], [1.495, 5.09, 18.188], [6.616, 6.784, 23.464], [1.364, 0.382, 23.892], [9.431, 4.372, 15.476], [4.876, 10.43, 18.382], [1.362, 2.824, 23.842], [10.042, 0.966, 18.196], [6.71, 0.951, 18.226], [4.861, 2.826, 23.846], [8.281, 5.168, 18.527], [3.114, 2.782, 21.886], [3.098, 6.459, 17.953], [6.616, 2.434, 19.745], [8.363, 5.636, 23.898], [4.948, 9.176, 20.232], [1.159, 3.864, 19.823], [1.506, 6.544, 19.831], [8.366, 1.322, 20.027], [10.115, 8.039, 21.885], [6.615, 8.037, 21.881], [6.577, 7.808, 19.839], [10.116, 6.786, 23.47], [4.866, 5.635, 23.887], [8.409, 6.641, 20.007], [10.117, 2.79, 21.884], [8.448, 3.896, 20.157], [3.116, 6.781, 23.461], [3.116, 8.034, 21.877], [10.117, 1.532, 23.466], [6.617, 0.065, 22.074], [6.616, 1.53, 23.469], [3.082, 2.531, 19.773], [8.182, 9.2, 20.145], [8.367, 0.383, 23.892], [1.366, 9.448, 22.363], [3.116, 1.531, 23.47], [10.236, 7.56, 19.767], [3.007, 1.285, 18.149], [8.365, 8.078, 23.838], [3.112, 7.826, 19.797], [4.865, 8.076, 23.835], [8.368, 2.824, 23.84], [4.865, 4.193, 22.367], [6.616, 5.312, 22.076], [8.366, 4.2, 22.37], [8.428, 8.695, 13.687], [10.159, 8.961, 18.367], [9.44, 6.681, 14.936], [1.368, 8.076, 23.836], [4.867, 9.447, 22.363], [4.442, 0.266, 16.434], [8.398, 10.33, 18.494], [1.368, 5.635, 23.893], [8.32, 8.676, 16.342], [6.611, 2.786, 21.889], [3.3, 3.962, 18.373], [5.372, 8.728, 13.684], [3.567, 6.665, 16.63], [4.796, 6.617, 19.996], [9.343, 3.427, 17.667], [9.199, 3.276, 16.289], [5.737, 8.535, 14.975], [1.664, 7.745, 14.251], [2.426, 3.578, 15.402], [6.345, 8.899, 18.038], [6.571, 7.538, 16.448], [7.748, 0.473, 13.772], [8.898, 5.622, 15.568], [1.682, 0.03, 16.501], [6.642, 6.424, 18.332], [2.839, 2.291, 15.639], [7.798, 5.797, 16.369], [2.71, 7.055, 15.718], [4.823, 1.403, 19.869], [7.894, 9.781, 13.07], [5.371, 7.666, 12.769], [3.192, 8.723, 13.536]]}, "structure_after_r2SCAN": {"cell_angstrom": [10.5, 10.5, 29.0], "elements": "O O Si O Si Si Si O O O O Si O O O O O O O Si O Si O Si O Si Si O O Si O Si O O O O O Si O O Si O Si Si O O Si O O O O Si Si O O O Si O Si O O O O O O O O Si O Si Si O Hf O O Hf O Hf O O Hf O Hf O O O O O Hf Hf O O Hf O O O O Hf O O Hf O O O O O O O Hf Hf O O O O Hf O Hf O Hf Hf O O Hf Hf Hf O O Hf O O Hf O Hf O O O O Hf O Hf O O O O B B O O B O Sn B O Sn O B O O O O O O B O O", "tags": "011100011011011010010101011011011011110001000101111110110001100010011101221111111222212112211211212112111122122121222221122211212222211122112121111111111111111111111", "positions_angstrom": [[1.367, 3.552, 9.132], [0.758, 4.83, 11.211], [6.78, 5.023, 9.7], [4.282, 4.816, 12.355], [2.68, 0.043, 7.337], [1.785, 3.06, 7.636], [7.221, 2.867, 6.021], [3.239, 0.189, 11.862], [8.262, 1.208, 10.697], [1.906, 1.447, 7.569], [7.401, 9.354, 11.635], [2.962, 9.109, 11.996], [5.672, 4.278, 8.724], [-0.307, 8.791, 14.638], [4.536, 5.655, 16.215], [3.459, 10.0, 8.683], [8.803, 1.772, 15.438], [0.466, 3.497, 6.711], [2.461, 7.602, 8.663], [2.627, 0.357, 16.047], [6.526, 1.433, 5.62], [8.844, 8.002, 14.883], [8.234, 2.994, 7.373], [7.155, 0.02, 10.532], [9.153, 5.465, 6.643], [5.452, 5.941, 12.195], [8.451, 1.645, 13.839], [6.089, 9.77, 6.854], [5.703, 0.642, 10.928], [4.767, 0.597, 12.268], [8.081, 5.749, 8.962], [0.129, 8.753, 10.935], [0.27, 2.08, 10.73], [5.876, 3.805, 6.234], [1.422, 3.638, 16.071], [10.021, 7.255, 11.119], [5.906, 6.06, 10.624], [1.242, 3.379, 10.707], [10.291, 7.312, 7.956], [7.688, 7.738, 7.432], [4.943, 3.433, 7.545], [9.805, 1.625, 12.974], [8.811, 6.591, 7.764], [9.366, 3.856, 6.491], [3.839, 0.305, 6.19], [3.783, 8.374, 10.813], [5.399, 0.698, 6.586], [2.61, 3.005, 11.485], [9.164, 5.096, 12.532], [6.69, 5.319, 13.049], [1.432, 8.729, 11.863], [10.474, 5.952, 12.079], [7.773, 4.304, 12.399], [5.242, 8.067, 8.644], [7.419, 4.017, 10.829], [2.876, 8.518, 18.052], [3.756, 8.474, 9.215], [8.5, 3.417, 5.102], [6.584, 8.789, 8.021], [4.646, 2.116, 12.87], [0.889, 6.488, 13.28], [1.533, 9.385, 7.041], [3.312, 3.668, 7.334], [7.314, 9.8, 9.07], [5.241, 9.821, 13.21], [0.505, 9.265, 9.434], [5.182, 1.82, 7.776], [9.716, 1.122, 11.428], [7.65, 2.939, 13.282], [3.597, 3.387, 12.715], [1.046, 8.33, 8.22], [9.889, 10.026, 11.545], [8.072, 8.638, 22.016], [4.574, -0.426, 23.543], [2.759, 3.634, 14.092], [1.017, 9.545, 18.177], [1.022, 0.515, 19.715], [4.638, 4.354, 18.301], [9.824, 5.367, 17.928], [4.648, 3.09, 19.934], [9.787, 1.632, 19.349], [9.82, 4.506, 21.734], [1.068, 3.387, 22.02], [2.822, -0.75, 21.732], [2.82, 4.498, 21.725], [1.09, 8.33, 19.898], [9.822, -0.744, 21.724], [6.297, 3.103, 17.96], [1.134, 4.338, 17.942], [6.322, 5.974, 23.116], [1.07, -0.428, 23.544], [9.328, 4.073, 15.392], [4.646, 9.673, 17.921], [1.067, 2.015, 23.494], [9.813, 0.218, 17.808], [6.478, 0.143, 17.883], [4.567, 2.016, 23.498], [7.994, 4.452, 18.276], [2.82, 1.972, 21.538], [2.792, 5.692, 17.686], [6.337, 1.646, 19.372], [8.069, 4.826, 23.55], [4.642, 8.387, 19.919], [0.906, 3.093, 19.618], [1.196, 5.805, 19.547], [8.112, 0.574, 19.657], [9.82, 7.229, 21.537], [6.321, 7.227, 21.533], [6.258, 7.028, 19.515], [9.822, 5.976, 23.122], [4.571, 4.825, 23.539], [8.092, 5.859, 19.732], [9.822, 1.98, 21.536], [8.142, 3.117, 19.826], [2.822, 5.971, 23.113], [2.821, 7.224, 21.529], [9.823, 0.723, 23.118], [6.323, -0.745, 21.726], [6.322, 0.721, 23.122], [2.731, 1.747, 19.408], [7.939, 8.394, 19.726], [8.072, -0.427, 23.544], [1.071, 8.638, 22.015], [2.822, 0.721, 23.122], [9.924, 6.835, 19.425], [2.28, 0.687, 17.64], [8.071, 7.268, 23.49], [2.838, 7.071, 19.451], [4.57, 7.266, 23.487], [8.073, 2.014, 23.492], [4.571, 3.383, 22.019], [6.322, 4.502, 21.728], [8.072, 3.39, 22.022], [7.87, 8.328, 13.636], [9.96, 8.199, 17.968], [9.26, 6.427, 14.942], [1.073, 7.266, 23.488], [4.572, 8.637, 22.016], [4.188, -0.01, 16.145], [8.186, 9.539, 18.061], [1.073, 4.825, 23.546], [7.955, 8.292, 16.235], [6.316, 1.976, 21.541], [2.972, 3.22, 18.08], [5.039, 8.456, 13.693], [3.231, 6.076, 16.388], [4.486, 5.82, 19.684], [9.411, 2.885, 17.474], [9.21, 2.89, 16.087], [5.329, 8.21, 15.018], [1.488, 8.004, 14.454], [2.126, 2.982, 15.109], [5.906, 8.066, 17.739], [6.21, 6.866, 16.124], [7.723, 0.222, 13.617], [8.721, 5.288, 15.409], [1.675, -0.978, 15.903], [6.326, 5.634, 18.033], [2.247, 1.599, 15.12], [7.5, 5.294, 16.016], [2.392, 6.716, 15.626], [4.451, 0.634, 19.329], [7.647, 9.497, 12.965], [5.166, 7.393, 12.791], [3.161, 8.619, 13.545]]}, "run_times": ["melt and quench of 2 cells with the learned potential PET-MAD, 64 runs (165 atoms): 3,891 to 7,274 s each on 4 vCPUs (AMD EPYC).", "r²SCAN relaxation, 127 runs (165 atoms): 132 to 909 s each on 16 vCPUs (AMD EPYC, Intel Xeon).", "HSE06 single point, 4 runs (165 atoms): 714 to 772 s each on 16 vCPUs (Intel Xeon)."]}